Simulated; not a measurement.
{"formula": "GeS", "space_group": "P2_1/m", "property": "Seebeck coefficient against doping and temperature", "of": {"carriers": "electrons"}, "method": {"name": "Boltzmann equation at a constant relaxation time, on r²SCAN's bands with spin–orbit coupling and without rVV10", "program": "The DFT code and BoltzTraP2 26.3.1", "known_error": "In our tests on 18 doped crystals with gaps under 1 eV in r²SCAN, it missed 76 measured coefficients by 24 μV/K in the median, and nine in ten by under 100."}, "notes": ["BoltzTraP2 interpolated the bands from 596 k-points that symmetry leaves distinct, and misses further points near the edges by about 1 meV.", "Each mass is that of one parabolic band with as many electrons and the same conductivity or Seebeck coefficient. Those are of the electrons alone, and count the undoped crystal's own among them.", "The values without an axis are for grains of all orientations side by side. In so low a symmetry the axes are the conductivity's principal ones, which are found anew at each doping and temperature.", "While one sign of carrier conducts, the coefficient depends on how the relaxation time changes with energy, and not on its length. The second set of values has scattering in proportion to the density of states, which in doped crystals missed measurements by more, nearly always falling short, and sometimes had the wrong sign.", "Doping only moves the Fermi level in the static crystal's bands, which is crude at 10²¹ per cm³. Phonon drag and polarons are left out, and whether the crystal can be so doped or so heated isn't calculated."], "caution": "Some of these results are doubtful; see the notes after them.", "structure": {"cell": {"a": 4.495, "b": 3.636, "c": 5.639, "beta": 110.66}, "sites": [["Ge", "2e", 0.2421, 0.25, 0.389], ["S", "2e", 0.1326, 0.25, 0.7771]], "relaxed_in": "r²SCAN+rVV10", "starting_structure": "a calculated one from the Alexandria database"}, "values": {"net_doping_per_cm3": [1e+18, 1e+19, 1e+20, 1e+21], "seebeck_coefficient_microvolt_per_K": {"300 K": [-326, -149, -43, null], "600 K": [-93, -215, -86, null], "900 K": [-22, -143, -128, null]}, "seebeck_coefficient_with_scattering_by_density_of_states_microvolt_per_K": {"300 K": [-275, -106, -16, null], "600 K": [-154, -167, -37, null], "900 K": [-106, -145, -60, null]}, "seebeck_coefficient_by_axis_microvolt_per_K": {"best conducting": {"300 K": [-324, -146, -47, null], "600 K": [-102, -221, -93, null], "900 K": [-18, -147, -136, null]}, "second": {"300 K": [-328, -151, -39, null], "600 K": [-111, -211, -78, null], "900 K": [-47, -153, -116, null]}, "third": {"300 K": [-326, -154, -45, null], "600 K": [34, -205, -89, null], "900 K": [65, -73, -132, null]}}, "conductivity_over_relaxation_time_1e18_per_ohm_m_s": {"300 K": [0.13, 1.3, 10, null], "600 K": [0.38, 1.2, 9.9, null], "900 K": [1.4, 1.7, 9.4, null]}, "conductivity_over_relaxation_time_by_axis_1e18_per_ohm_m_s": {"best conducting": {"300 K": [0.19, 1.8, 15, null], "600 K": [0.53, 1.7, 15, null], "900 K": [2.0, 2.6, 15, null]}, "second": {"300 K": [0.18, 1.8, 13, null], "600 K": [0.5, 1.6, 12, null], "900 K": [1.7, 2.2, 12, null]}, "third": {"300 K": [0.026, 0.26, 2.3, null], "600 K": [0.11, 0.26, 2.2, null], "900 K": [0.4, 0.44, 2.1, null]}}, "undoped_seebeck_coefficient_microvolt_per_K": {"300 K": 8, "600 K": 1, "900 K": -3}, "undoped_seebeck_coefficient_with_scattering_by_density_of_states_microvolt_per_K": {"300 K": -122, "600 K": -99, "900 K": -98}, "undoped_seebeck_coefficient_by_axis_microvolt_per_K": {"best conducting": {"300 K": -9, "600 K": -7, "900 K": 2}, "second": {"300 K": -15, "600 K": -18, "900 K": -29}, "third": {"300 K": 181, "600 K": 114, "900 K": 81}}, "undoped_conductivity_over_relaxation_time_1e18_per_ohm_m_s": {"300 K": 0.014, "600 K": 0.36, "900 K": 1.4}, "undoped_conductivity_over_relaxation_time_by_axis_1e18_per_ohm_m_s": {"best conducting": {"300 K": 0.019, "600 K": 0.5, "900 K": 2.0}, "second": {"300 K": 0.019, "600 K": 0.46, "900 K": 1.7}, "third": {"300 K": 0.0046, "600 K": 0.11, "900 K": 0.4}}, "undoped_carriers_of_each_sign_per_cm3": {"300 K": 5.5e+16, "600 K": 1.6e+18, "900 K": 7e+18}, "fermi_level_above_the_conduction_band_bottom_eV": {"300 K": [-0.03, 0.05, 0.24, null], "600 K": [-0.08, 0.01, 0.23, null], "900 K": [-0.08, -0.03, 0.2, null]}, "conductivity_mass_in_electron_masses": {"300 K": [0.21, 0.22, 0.28, null], "600 K": [0.23, 0.24, 0.29, null], "900 K": [0.26, 0.26, 0.3, null]}, "seebeck_mass_in_electron_masses": {"300 K": [0.28, 0.28, 0.31, null], "600 K": [0.29, 0.29, 0.33, null], "900 K": [0.31, 0.31, 0.36, null]}, "highest_power_factor_over_relaxation_time_1e10_W_per_m_K2_s": {"300 K": 2.8, "600 K": 9.1, "900 K": 24}, "doping_at_that_power_factor_per_cm3": {"300 K": 1e+19, "600 K": 4e+20, "900 K": 5e+20}, "seebeck_coefficient_at_that_power_factor_microvolt_per_K": {"300 K": -139, "600 K": -54, "900 K": -86}, "with_a_coefficient_of_at_least_100_microvolt_per_K": {"highest_power_factor_over_relaxation_time_1e10_W_per_m_K2_s": {"600 K": 7.7, "900 K": 17}, "doping_at_that_power_factor_per_cm3": {"600 K": 4e+19, "900 K": 2e+20}, "seebeck_coefficient_at_that_power_factor_microvolt_per_K": {"600 K": -128, "900 K": -101}}, "gap_of_these_bands_eV": 0.23}, "ground_state": {"method": "r²SCAN+rVV10", "program": "dft", "energy_above_hull_meV_per_atom": 50, "magnetic_order": "none"}, "notes_on_the_results": {"notes": ["The undoped crystal's own electrons and holes change the coefficient by 10 μV/K or more up to 10¹⁹ per cm³ at 600 K and up to 10¹⁹ at 900 K, and the second set's often at heavier doping and lower temperature too. Those values hang on the gap, and on giving electrons and holes the same relaxation time. r²SCAN usually makes a gap too narrow. HSE06 gives these bands a gap of 0.47 eV.", "The bands have a gap of 0.23 eV, against a gap of 0.23 eV without spin–orbit coupling.", "Within 0.3 eV of their bottom, the conduction bands have minima at the zone-boundary point k = (0.5, 0, 0) (one valley). Here k is in the reciprocal axes of the conventional cell. Valleys with a barrier of under 15 meV between them count as one.", "The undoped values hang on the gap, and the coefficient above all on the assumption that electrons and holes have the same relaxation time. At 300 and 600 K the two sets disagree even in its sign, so the bands alone don't settle it. At 300 K they hold only for a perfect crystal, since a real one's defects can outnumber so few carriers.", "A null Seebeck coefficient at one doping is where the Fermi level would lie over 0.5 eV beyond the gap, which wasn't calculated.", "The highest power factor is sought among the dopings of 10¹⁷ to 10²¹ per cm³ that give the coefficient the carriers' own sign, and leave the Fermi level within 0.5 eV of the gap. At 600 and 900 K it is still rising at one of those limits. At 600 and 900 K its coefficient is under 100 μV/K in size, so the carriers' own conduction of heat would leave a poor thermoelectric.", "The remaining notes are on the crystal's structure and ground state.", "Another structure of this formula, a measured one (COD 2107064) in space group Pnma, whose strongest bonds, judged by their lengths, form layers, lies 30 meV per atom below the crystal.", "In r²SCAN+rVV10, a gap as narrow as this crystal's is often half the real one, or less."]}, "run_times": {"this_property": ["r²SCAN single point, 2 runs (4 atoms): 4 s (96 k-points) and 8 s (420 k-points) on 4 vCPUs (AMD EPYC).", "r²SCAN single point with band energies, 4 runs (4 atoms, 270 k-points): from 5 s (bands at 20 k-points) to 10 s (bands at 390 k-points) on 4 vCPUs (AMD EPYC), summing to 29 s.", "r²SCAN+SOC single point with band energies, 3 runs (4 atoms, 210 k-points): from 8 s (bands at 129 k-points) to 12 s (bands at 288 k-points) on 16 vCPUs (AMD EPYC), summing to 31 s.", "BoltzTraP2, band interpolation and Boltzmann transport (4 atoms, 3 bands, 596 irreducible k-points): 10 s on 4 vCPUs (AMD EPYC).", "BoltzTraP2, band interpolation and search for valleys (4 atoms, 3 bands, 596 irreducible k-points): 9 s on 4 vCPUs (AMD EPYC).", "Together these used 12 vCPU-minutes."]}}